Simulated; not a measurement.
{"formula": "Ti6Nb2V", "space_group": "C2/m", "property": "altermagnetism and spin splitting", "method": {"name": "r²SCAN", "program": "dft", "known_error": "Its classing of a given order agreed with a second analysis for all 137 antiferromagnets in our tests, so it is as sure as the calculated order and structure."}, "notes": ["These values belong to the calculated collinear order, which may well not be the real one, and another order would have others.", "The remaining notes are on the crystal's structure and ground state.", "r²SCAN can give a metal moments that are too large, or that the real one lacks, and can choose the wrong order."], "structure": {"cell": {"a": 13.55, "b": 4.602, "c": 10.666, "beta": 110.71}, "sites": [["Ti", "4i", 0.0026, 0, 0.2421], ["Ti", "4i", 0.2142, 0, 0.8042], ["Ti", "4i", 0.2203, 0, 0.2946], ["Ti", "4i", 0.333, 0, 0.0775], ["Ti", "4i", 0.3343, 0, 0.5825], ["Ti", "4i", 0.4336, 0, 0.8658], ["Nb", "4i", 0.11, 0, 0.5288], ["Nb", "4i", 0.4418, 0, 0.3572], ["V", "4i", 0.1086, 0, 0.0269]], "relaxed_in": "r²SCAN", "starting_structure": "a calculated one from the Alexandria database"}, "values": {"is_altermagnet": false, "largest_spin_moment_within_a_sphere_μB": 2.01}, "ground_state": {"method": "r²SCAN", "program": "dft", "energy_above_hull_meV_per_atom": 58, "magnetic_order": "antiferromagnetic"}, "notes_on_the_results": {"notes": ["In the calculated order, spins are opposed in all of the V–V pairs at 2.79 Å. The real crystal's pattern can be another.", "It isn't an altermagnet, since a translation takes one spin's atoms to the other's, which makes the two spins' bands the same at every k-point. None of the orders that were searched is one.", "The remaining notes are on the crystal's structure and ground state.", "The crystal's relaxation began in space group P-1 with 18 atoms in the primitive cell, and ended within 0.03 Å of the higher symmetry of space group C2/m."]}}